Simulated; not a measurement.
{"formula": "Fe3Al", "space_group": "Pm-3n", "property": "Bader charges", "method": {"name": "r²SCAN, with Bader's analysis of the density", "program": "our DFT code", "known_error": "In our tests on over 100 crystals, our DFT code's and VASP's mean charges of an element differed by 0.01 e in the median, and by about 0.3 e at most, in perchlorates, where our DFT code's match a calculation with all the electrons."}, "notes": ["A Bader charge is not an oxidation state: in a salt it's usually smaller, and in an alloy it also counts how the atoms share the space.", "Our own script averages the atoms' charges, and gives any maximum of the density on a bond between two like atoms of a non-metal or metalloid to those atoms.", "Electrons between the atoms, as in an electride, count as an atom's unless the density has a maximum there.", "The remaining notes are on the crystal's structure and ground state.", "r²SCAN puts the magnetic metals Cr, Fe and Co too low in energy beside many of their compounds, so one that has been made can seem unstable, most of all where that element is among its competing phases.", "r²SCAN can give a metal moments that are too large, or that the real one lacks, and can choose the wrong order."], "caution": "The crystal's structure or ground state is in some doubt; see the notes after the results.", "values": {"mean_charges_e": {"Fe": -0.45, "Al": 1.34}, "mean_basin_volumes_Å3": {"Fe": 13.8, "Al": 7.7}}, "structure": {"cell": {"a": 4.616}, "sites": [["Fe", "6c", 0.25, 0, 0.5], ["Al", "2a", 0, 0, 0]], "relaxed_in": "r²SCAN", "starting_structure": "a calculated one from the Alexandria database"}, "ground_state": {"method": "r²SCAN", "program": "our DFT code", "energy_above_hull_meV_per_atom": 81, "magnetic_order": "ferromagnetic"}, "notes_on_the_results": {"notes": ["The remaining notes are on the crystal's structure and ground state.", "The crystal lies 81 meV per atom above another structure of this formula, one from our own calculations in space group R-3m.", "Another structure of this formula, one from the Materials Project in space group Fm-3m, lies 35 meV per atom below the crystal."]}, "run_times": {"this_property": ["Our DFT code, r²SCAN single point with Bader charges (8 atoms, 11×11×11 k-mesh, spin-polarised): 47 s on 4 vCPUs (AMD EPYC)."]}}